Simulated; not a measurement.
{"formula": "(N2H6)(BF4)2", "space_group": "P-1", "property": "refractive index and optical absorption", "method": {"name": "r²SCAN+rVV10 by independent particles, moved to HSE06's gap, without excitons, local fields, phonons or spin–orbit coupling", "program": "dft", "known_error": "In our tests on three crystals of molecules or rare-gas atoms the refractive index was 6 to 9% too high, partly because their relaxed cells are denser than the measured ones."}, "notes": ["The onsets rest on HSE06's gap, which is too narrow in such crystals, and leave out excitons, which lower a real edge and so take back much of that error, or reverse it. In our two tests, that gap lay 0.3 and 0.4 eV above the measured edge of absorption.", "The remaining notes are on the crystal's structure and ground state.", "In a crystal of molecules, the gap in r²SCAN+rVV10 was typically 35 to 45% narrower than by G₀W₀ in our tests."], "structure": {"cell": {"a": 5.198, "b": 5.115, "c": 6.394, "alpha": 106.16, "beta": 108.02, "gamma": 96.37}, "sites": [["B", "2i", 0.1426, 0.2445, 0.3196], ["N", "2i", 0.4661, 0.6346, 0.0213], ["H", "2i", 0.3317, 0.6422, 0.1119], ["H", "2i", 0.3557, 0.2116, 0.8789], ["H", "2i", 0.3717, 0.6612, 0.8634], ["F", "2i", 0.1275, 0.8991, 0.7234], ["F", "2i", 0.1125, 0.451, 0.2112], ["F", "2i", 0.2808, 0.3672, 0.5578], ["F", "2i", 0.2859, 0.0617, 0.2218]], "relaxed_in": "r²SCAN+rVV10", "starting_structure": "a calculated one from the Materials Project"}, "values": {"refractive_index_at_long_wavelengths": 1.39, "electronic_permittivity": 1.94, "refractive_index_at_589_nm": 1.4, "refractive_index_at_589_nm_by_polarisation": {"at 9° from c": 1.39, "at 9° from a": 1.39, "nearly perpendicular to the ac plane": 1.41}, "birefringence_at_long_wavelengths": 0.018, "birefringence_at_589_nm": 0.018, "abbe_number": 140, "onset_of_direct_absorption_at_1_per_μm_eV": 10.63, "onset_above_band_gap_eV": 0.2, "onset_of_direct_absorption_at_10_per_μm_eV": 11.25, "direct_absorption_at_589_nm_per_μm": 0, "efficiency_of_an_ideal_solar_cell_0.5_μm_thick_by_direct_absorption_percent": 0.0}, "ground_state": {"method": "r²SCAN+rVV10", "program": "dft", "energy_above_hull_meV_per_atom": 51, "magnetic_order": "none"}, "notes_on_the_results": {"notes": ["Every transition is moved up by 1.63 eV, which makes the least direct gap 10.46 eV, as in HSE06. The band gap in HSE06 is 10.43 eV, and without phonons nothing is absorbed between the two.", "The transition across r²SCAN+rVV10's least direct gap, at Γ, is forbidden or nearly so: its Kane energy 2|p|²/m is under 0.01 eV. The first transition at that point whose mean Kane energy is 1 eV or more lies 0.68 eV higher.", "Some polarisation reaches 1 per μm at 10.59 eV, and at 10.78 eV all of them do, a spread of 0.19 eV. The first polarisation lies at 49° from c and the last at 11° from b, 86° apart.", "Up to 17 eV, the mean ε₂, smoothed by 0.1 eV, has peaks of 1.3 at 14.7 eV and 1.3 at 16.3 eV."]}, "run_times": {"this_property": ["HSE06 single point with band energies (18 atoms, 45 k-points, bands at 8 k-points): 14 s on 16 vCPUs (AMD EPYC).", "r²SCAN+rVV10 single point with independent-particle optics (18 atoms, 120 k-points, 60-point k-mesh for the optics, 89 bands, k·p interpolation between the k-points): 14 s on 16 vCPUs (AMD EPYC).", "r²SCAN+rVV10 single point with independent-particle optics (18 atoms, 120 k-points, 1 k-point for the optics, 36 empty bands): 11 s on 16 vCPUs (AMD EPYC).", "Together these used 10 vCPU-minutes."]}}